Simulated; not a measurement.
{"formula": "YCoF7", "space_group": "P2_1/c", "property": "refractive index and optical absorption", "method": {"name": "r²SCAN+U by independent particles, moved to HSE06's gap, without excitons, local fields, phonons or spin–orbit coupling", "program": "dft", "known_error": "We have no test on magnets, and in our tests on 54 other crystals with direct gaps over 1.2 eV, it missed the refractive index measured below the gap by 3% on average."}, "notes": ["In a magnet one shift for all transitions is crude, and those within an ion's own shell, which colour many such crystals, are missing.", "The onsets share the error of HSE06's gap. In our tests on 44 magnetic insulators of 3d metals, HSE06 missed the measured gap, mostly an edge of absorption, by 0.7 eV on average, and was usually too wide.", "The remaining notes are on the crystal's structure and ground state.", "In our tests on five chlorides and bromides, the gap in r²SCAN with a U was up to 1.5 eV too narrow. We have tested no fluoride, whose gap may be several eV too narrow.", "r²SCAN+U can choose the wrong magnetic order, or give one to a crystal that really has none."], "caution": "The crystal's structure or ground state is in some doubt; see the notes after the results.", "values": {"refractive_index_at_long_wavelengths": 1.69, "electronic_permittivity": 2.86, "refractive_index_at_589_nm": 1.74, "refractive_index_at_589_nm_by_polarisation": {"along b": 1.72, "at 5° from c": 1.73, "nearly perpendicular to the bc plane": 1.76}, "birefringence_at_long_wavelengths": 0.034, "birefringence_at_589_nm": 0.041, "abbe_number": 20, "onset_of_direct_absorption_at_1_per_μm_eV": 3.6, "onset_above_band_gap_eV": 0.05, "onset_of_direct_absorption_at_10_per_μm_eV": 4.19, "direct_absorption_at_589_nm_per_μm": 0, "efficiency_of_an_ideal_solar_cell_0.5_μm_thick_by_direct_absorption_percent": 0.8}, "structure": {"cell": {"a": 8.579, "b": 5.24, "c": 11.527, "beta": 117.95}, "sites": [["Y", "4e", 0.1903, 0.2364, 0.2641], ["Co", "4e", 0.2743, 0.7407, 0.0429], ["F", "4e", 0.0347, 0.6096, 0.7249], ["F", "4e", 0.041, 0.7402, 0.955], ["F", "4e", 0.2612, 0.5615, 0.1709], ["F", "4e", 0.2718, 0.0262, 0.1263], ["F", "4e", 0.2818, 0.0492, 0.4634], ["F", "4e", 0.2941, 0.5782, 0.4199], ["F", "4e", 0.4914, 0.2263, 0.3633]], "relaxed_in": "r²SCAN+U (U = 2.3 eV on Co)", "starting_structure": "a guess, made by putting other elements into another crystal's structure, and relaxing or resizing it with learned potentials"}, "ground_state": {"method": "r²SCAN+U", "program": "dft", "energy_above_hull_meV_per_atom": 0, "magnetic_order": "antiferromagnetic", "kind_of_order_is_decided_in_this_method": false}, "notes_on_the_results": {"notes": ["Every transition is moved up by 1.58 eV, which makes the least direct gap 3.55 eV, as in HSE06. That is also its band gap.", "The transition across r²SCAN+U's least direct gap, at Γ, is forbidden or nearly so: its Kane energy 2|p|²/m is under 0.01 eV. No transition at that point up to 3.0 eV higher has a mean Kane energy of 1 eV.", "The polarisations' onsets lie close together: their spread, from where one reaches 1 per μm to where all do, is 0.06 eV.", "Up to 11 eV, the mean ε₂, smoothed by 0.1 eV, has peaks of 2.3 at 5.9 eV, 4.5 at 7.4 eV and 3.6 at 8.2 eV.", "The remaining notes are on the crystal's structure and ground state.", "The magnetic order is undecided, since the lowest states are too close to rank with confidence.", "The gap depends on the order: in r²SCAN+U and on the same k-points, another state, with a net moment of 0.5 μB per formula unit, has a gap that is 0.10 eV narrower."]}, "run_times": {"this_property": ["HSE06 single point with band energies (36 atoms, 18 k-points, bands at 7 k-points, spin-polarised): 3.1 min on 16 vCPUs (AMD EPYC).", "r²SCAN+U single point with independent-particle optics (36 atoms, 96 k-points, 48-point k-mesh for the optics, 295 bands, k·p interpolation between the k-points, spin-polarised): 3.4 min on 16 vCPUs (AMD EPYC).", "r²SCAN+U single point with independent-particle optics (36 atoms, 96 k-points, 1 k-point for the optics, 90 empty bands, spin-polarised): 6.1 min on 16 vCPUs (AMD EPYC).", "Together these used 3.4 vCPU-hours."]}}